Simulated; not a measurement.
{"formula": "CsK2Sb", "space_group": "Fm-3m", "property": "Bader charges", "method": {"name": "r²SCAN+rVV10, with Bader's analysis of the density", "program": "our DFT code", "known_error": "In our tests on over 100 crystals, our DFT code's and VASP's mean charges of an element differed by 0.01 e in the median, and by about 0.3 e at most, in perchlorates, where our DFT code's match a calculation with all the electrons."}, "notes": ["A Bader charge is not an oxidation state: in a salt it's usually smaller, and in an alloy it also counts how the atoms share the space.", "Our own script averages the atoms' charges, and gives any maximum of the density on a bond between two like atoms of a non-metal or metalloid to those atoms.", "The values leave out spin–orbit coupling.", "The remaining notes are on the crystal's structure and ground state.", "The gap in r²SCAN+rVV10 is typically 20 to 30% too narrow, by our tests.", "With spin–orbit coupling a gap in r²SCAN+rVV10 is usually too narrow, so it needn't be nearer the real one than the gap without."], "structure": {"cell": {"a": 8.547}, "sites": [["Cs", "4a", 0, 0, 0], ["K", "8c", 0.25, 0.25, 0.25], ["Sb", "4b", 0.5, 0.5, 0.5]], "relaxed_in": "r²SCAN+rVV10", "starting_structure": "a calculated one from the Materials Project"}, "values": {"mean_charges_e": {"Cs": 0.62, "K": 0.71, "Sb": -2.05}, "mean_basin_volumes_Å3": {"Cs": 40.2, "K": 23.3, "Sb": 69.3}}, "ground_state": {"method": "r²SCAN+rVV10", "program": "our DFT code", "energy_above_hull_meV_per_atom": 0, "magnetic_order": "none"}, "run_times": {"this_property": ["Our DFT code, r²SCAN+rVV10 single point with Bader charges (4 atoms, 6×6×6 k-mesh): 7 s on 4 vCPUs (AMD EPYC)."]}}